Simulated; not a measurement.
{"formula": "Ca4GeN4", "space_group": "P2_1/c", "property": "point defect", "of": {"defect": "interstitial H"}, "method": {"name": "r²SCAN supercell at one k-point, searched from several starting structures in PBEsol, corrected for its size, and set against HSE06's band edges", "program": "VASP 6.6.1, with our DFT code for the band edges and the permittivity, and pydefect 0.10.1 for the correction", "known_error": "Hydrogen's levels were 0.07 eV from measured ones on average in eight semiconductors; formation energies were 0.5 eV off for Schottky and Frenkel pairs, nearly all in halides, and a like calculation of neutral oxygen vacancies was 0.8 eV off."}, "notes": ["Charges from +1 to −1 were calculated, in a supercell of 72 atoms whose images lie 11.0 Å apart. There, at one mean-value k-point, away from Γ, VASP relaxed eleven defect structures with PBEsol, and then, with r²SCAN, the best at each charge that the defect held. A relaxation stops, often at its first step in the second functional, once it is predicted to gain under 4 meV more in the first or 8 meV in the second, and that gain is counted. One that runs out of steps may have up to 50 meV left. The size correction (after Kumagai and Oba) uses a static permittivity of 13.9 to 17.0 by axis.", "Only its likeliest places were calculated, so a lower one may have been missed. Only the nearest neighbours are listed, so longer bonds may be left out. HSE06 often makes so wide a gap too narrow, by a few tenths of an eV or, in the widest, by over 2 eV, so levels may lie further from one edge or both than is given, and one just inside the true gap may be missed. The edges' error also passes into the formation energies of charged states, and of those with a shallow or localised carrier.", "The remaining notes are on the crystal's structure and ground state.", "The gap in r²SCAN is typically 20 to 30% too narrow, by our tests."], "structure": {"cell": {"a": 9.232, "b": 6.027, "c": 11.107, "beta": 116.35}, "sites": [["Ca", "4e", 0.0476, 0.0766, 0.3793], ["Ca", "4e", 0.155, 0.0837, 0.1547], ["Ca", "4e", 0.3533, 0.656, 0.2303], ["Ca", "4e", 0.4222, 0.2443, 0.4557], ["Ge", "4e", 0.2304, 0.6405, 0.4473], ["N", "4e", 0.0884, 0.7466, 0.5144], ["N", "4e", 0.1643, 0.0846, 0.8135], ["N", "4e", 0.3024, 0.612, 0.8839], ["N", "4e", 0.4036, 0.5188, 0.6096]], "relaxed_in": "r²SCAN", "starting_structure": "a measured one from the Crystallography Open Database"}, "values": {"host_band_gap_eV": 2.46, "stable_charges": [1, -1], "transition_levels": [{"charges": "+1/-1", "above_valence_band_eV": 1.68, "below_conduction_band_eV": 0.78}], "formation_energy_with_fermi_level_at_valence_band_top_eV": {"+1": -0.98, "0": 1.19, "-1": 2.37}, "formation_energy_with_fermi_level_in_mid_gap_eV": 0.24, "growth_for_these_energies": {"favours_the_defect": "most", "chemical_potentials_from_elements_at_0_K_eV": {"H": -0.77}, "in_equilibrium_with": ["N₂ gas at 1000 K and 1 bar", "solid Ca₃GeN₃ from OQMD", "solid Ca₂NH from the Materials Project"]}, "capture_of_a_carrier": {"charge_before": 0, "captures": "electron", "zero_phonon_line_eV": 1.28, "relaxation_energy_eV": 1.83, "mean_phonon_energy_meV": null, "huang_rhys_factor": null, "classical_barrier_to_nonradiative_capture_eV": null, "emission_peak_if_radiative_eV": null, "emission_width_at_300_K_eV": null}}, "ground_state": {"method": "r²SCAN", "program": "our DFT code", "energy_above_hull_meV_per_atom": 0, "magnetic_order": "none"}, "notes_on_the_results": {"notes": ["Aligned by the mean electrostatic potential, HSE06's valence-band top lies 0.52 eV below r²SCAN's, and its conduction-band bottom 0.10 eV above r²SCAN's, whose gap is 1.84 eV with the supercell's settings. Unless it is said below, a deep level stays put while those edges move, so its depth changes by that edge's shift.", "The level (+1/−1) takes more than one electron at once (negative U), and there the charge 0 lies 0.49 eV higher.", "At a charge of +1, it has 1 N at 1.03 Å. At a charge of −1, it has 4 Ca at 2.17 to 2.36 Å.", "From H₂ gas at 1000 K and 1 bar, whatever else that would form, H⁺ costs −1.04 eV with the Fermi level at the valence-band top.", "At a charge of 0 the defect can capture an electron from the conduction-band bottom, which frees 1.28 eV. The atoms then rearrange, by 8.5 amu^½ Å in mass-weighted distance, and give 1.83 eV to phonons, which is more than that, so it gives off no light. Of that relaxation, 0.09 eV is the correction for the cell's size, mostly for the ions' polarisation beyond it. The motion and its forces are only those within the cell. An atom moves by 1.5 Å or more, so that distance is too long if a like site lies nearer. By the forces that set off that motion, the phonons' mean energy is 10 meV, and so the Huang–Rhys factor is 184. The two states' parabolas cross 0.04 eV up, which is the classical barrier to capture without light. Any error in HSE06's gap passes into these energies. This capture is at the level (0/−1), 1.18 eV above the valence-band top and 1.28 eV below the conduction-band bottom. That isn't among the levels above, since the state at a charge of 0 misses being stable by 0.49 eV where it comes nearest. In that state, with one unpaired electron and 44% of the atoms' spin on one N and two Ca, it has 1 N at 1.05 Å. One pair of parabolas doesn't describe so long a move, so the phonons' energy, the Huang–Rhys factor and the barrier can't be trusted. In our tests in GaN, this method's emission peaks were 0.15 to 0.9 eV too low.", "H₂ and N₂ are taken as no richer than at 1000 K and 1 bar, and all else is at 0 K. With the Fermi level less than 0.98 eV above the valence-band top, or less than 0.09 eV below the conduction-band bottom, its energy is below zero, so it would form until it had pushed the Fermi level back."]}, "run_times": {"this_property": ["Our DFT code, r²SCAN single point (36 atoms, 16 k-points): 25 s on 4 vCPUs (Intel Xeon 6975P-C).", "Our DFT code, HSE06 single point (36 atoms, 16 k-points): 2.5 min on 32 vCPUs (Intel Xeon).", "Our DFT code, r²SCAN single point with band energies (36 atoms, 50 k-points, bands at 4 k-points): 47 s on 4 vCPUs (Intel Xeon 6975P-C).", "Our DFT code, r²SCAN DFPT Γ-point phonons, permittivity and Born charges with their ground state (36 atoms, 36 k-points, further k-points of its own for the field's response): 10 s on one H100 GPU.", "pydefect, finite-size charge corrections, 13 runs: 2 to 4 s each on 4 vCPUs (AMD EPYC), summing to 34 s.", "Its runs, timed or not, include those on the perfect crystal, and any on an element, but not those behind its hull of competing phases."]}}